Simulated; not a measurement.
{"formula": "YPd4In2Ga", "space_group": "R-3m", "property": "Bader charges", "method": {"name": "r²SCAN, with Bader's analysis of the density", "program": "our DFT code", "known_error": "In our tests on over 100 crystals, our DFT code's and VASP's mean charges of an element differed by 0.01 e in the median, and by about 0.3 e at most, in perchlorates, where our DFT code's match a calculation with all the electrons."}, "notes": ["Sites are numbered by element in the order of the structure's list, and are given only where an element's atoms differ by 0.05 e or more.", "A Bader charge is not an oxidation state: in a salt it's usually smaller, and in an alloy it also counts how the atoms share the space.", "Our own script averages the atoms' charges, and gives any maximum of the density on a bond between two like atoms of a non-metal or metalloid to those atoms.", "Electrons between the atoms, as in an electride, count as an atom's unless the density has a maximum there."], "structure": {"cell": {"a": 4.644, "c": 22.888}, "sites": [["Y", "3a", 0, 0, 0], ["Pd", "6c", 0, 0, 0.1304], ["Pd", "6c", 0, 0, 0.3914], ["In", "6c", 0, 0, 0.252], ["Ga", "3b", 0, 0, 0.5]], "relaxed_in": "r²SCAN", "starting_structure": "a calculated one from the Alexandria database"}, "values": {"mean_charges_e": {"Y": 1.74, "Pd": -0.76, "In": 0.39, "Ga": 0.53}, "charges_of_unlike_sites_e": {"Pd1": -0.59, "Pd2": -0.94}, "mean_basin_volumes_Å3": {"Y": 14.3, "Pd": 19.8, "In": 17.8, "Ga": 13.4}}, "ground_state": {"method": "r²SCAN", "program": "our DFT code", "energy_above_hull_meV_per_atom": 72, "magnetic_order": "none"}, "run_times": {"this_property": ["Our DFT code, r²SCAN single point with Bader charges (8 atoms, 784 k-points): 27 s on 4 vCPUs (AMD EPYC)."]}}